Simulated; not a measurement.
{"formula": "Ba3AsOCl", "space_group": "P2_1/m", "property": "refractive index and optical absorption", "method": {"name": "r²SCAN+rVV10 by independent particles, moved to HSE06's gap, without excitons, local fields, phonons or spin–orbit coupling", "program": "dft", "known_error": "In our tests on 54 crystals with direct gaps over 1.2 eV, it missed the refractive index measured below the gap by 3% on average, while Abbe numbers were about a quarter too high, and absorption near the edge was often only half the measured."}, "notes": ["The onsets share the error of HSE06's gap. In our tests on 150 semiconductors to which it gave 1 to 4 eV, HSE06 missed the measured gap by 0.3 eV on average, and was up to about 1 eV too narrow in ionic ones.", "The remaining notes are on the crystal's structure and ground state.", "The gap in r²SCAN+rVV10 is typically 20 to 30% too narrow, by our tests."], "values": {"refractive_index_at_long_wavelengths": 2.28, "electronic_permittivity": 5.2, "refractive_index_at_589_nm": 2.63, "refractive_index_at_589_nm_by_polarisation": {"at 32° from c": 2.4, "at 41° from a": 2.58, "along b": 2.89}, "birefringence_at_long_wavelengths": 0.113, "birefringence_at_589_nm": 0.493, "abbe_number": null, "onset_of_direct_absorption_at_1_per_μm_eV": 2.13, "onset_above_band_gap_eV": 0.0, "onset_of_direct_absorption_at_10_per_μm_eV": 2.9, "direct_absorption_at_589_nm_per_μm": 0, "efficiency_of_an_ideal_solar_cell_0.5_μm_thick_by_direct_absorption_percent": 19.4}, "structure": {"cell": {"a": 7.989, "b": 4.587, "c": 10.469, "beta": 98.47}, "sites": [["Ba", "2e", -0.017, 0.25, 0.3279], ["Ba", "2e", 0.3098, 0.25, 0.9432], ["Ba", "2e", 0.4786, 0.25, 0.3251], ["As", "2e", 0.2518, 0.25, 0.585], ["O", "2e", 0.5713, 0.25, 0.1105], ["Cl", "2e", 0.8498, 0.25, 0.8471]], "relaxed_in": "r²SCAN+rVV10", "starting_structure": "a calculated one from the Alexandria database"}, "ground_state": {"method": "r²SCAN+rVV10", "program": "dft", "energy_above_hull_meV_per_atom": 62, "magnetic_order": "none"}, "notes_on_the_results": {"notes": ["Every transition is moved up by 0.43 eV, which makes the least direct gap 2.13 eV, as in HSE06. That is also its band gap.", "The transition across r²SCAN+rVV10's least direct gap, at Γ, is weak: its Kane energy 2|p|²/m is 0.84 eV, as a mean over polarisations. The first transition at that point whose mean Kane energy is 1 eV or more lies 0.53 eV higher.", "Some polarisation reaches 1 per μm at 2.13 eV, and at 2.70 eV all of them do, a spread of 0.57 eV. The first polarisation lies along b and the last at 18° from a, 90° apart.", "Up to 9 eV, the mean ε₂, smoothed by 0.1 eV, has peaks of 6.6 at 4.3 eV and 4.3 at 5.7 eV.", "The mean index rises by 0.1965 from 656 to 486 nm, for an Abbe number of 8.3, which doesn't count, since the crystal absorbs at or near those wavelengths.", "Sunlight (AM1.5G) offers 11.9 mA/cm² above the band gap of 2.13 eV, of which a film 500 nm thick on a mirror, with no reflection at its front, absorbs 11.5. With only the radiative loss of a perfect absorber with that gap, a film's efficiency would be 19.4%."]}, "run_times": {"this_property": ["HSE06 single point with band energies (12 atoms, 30 k-points, bands at 6 k-points): 31 s on 16 vCPUs (Intel Xeon).", "r²SCAN+rVV10 single point with independent-particle optics (12 atoms, 48 k-points, 24-point k-mesh for the optics, 154 bands, k·p interpolation between the k-points): 94 s on 4 vCPUs (Intel Xeon).", "r²SCAN+rVV10 single point with independent-particle optics (12 atoms, 48 k-points, 1 k-point for the optics, 54 empty bands): 58 s on 4 vCPUs (Intel Xeon).", "Together these used 18 vCPU-minutes."]}}